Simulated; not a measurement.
{"formula": "Sb(SeO3)F", "space_group": "P2_1/m", "property": "Seebeck coefficient against doping and temperature", "of": {"carriers": "holes"}, "method": {"name": "Boltzmann equation at a constant relaxation time, on HSE06's bands with spin–orbit coupling, as our own script fitted them to its levels and r²SCAN's", "program": "The DFT code and BoltzTraP2 26.3.1", "known_error": "In our only tests with gaps over 1 eV in r²SCAN, on three oxides and TiCoSb, whose gaps reach 2.2 eV, it fell short of all 14 measured coefficients, typically by a third."}, "notes": ["BoltzTraP2 interpolated the bands from 683 k-points that symmetry leaves distinct, and misses further points near the edges by about 2 meV.", "Each mass is that of one parabolic band with as many holes and the same conductivity or Seebeck coefficient.", "The values without an axis are for grains of all orientations side by side. In so low a symmetry the axes are the conductivity's principal ones, which are found anew at each doping and temperature.", "While one sign of carrier conducts, the coefficient depends on how the relaxation time changes with energy, and not on its length. The second set of values has scattering in proportion to the density of states, which in doped crystals missed measurements by more, nearly always falling short, and sometimes had the wrong sign.", "Doping only moves the Fermi level in the static crystal's bands, which is crude at 10²¹ per cm³. Phonon drag and polarons are left out, and whether the crystal can be so doped or so heated isn't calculated.", "The remaining notes are on the crystal's structure and ground state.", "The gap in r²SCAN+rVV10 is typically 20 to 30% too narrow, by our tests."], "caution": "Some of these results are doubtful; see the notes after them.", "structure": {"cell": {"a": 4.439, "b": 6.844, "c": 6.535, "beta": 100.81}, "sites": [["Sb", "2e", 0.152, 0.25, 0.3465], ["Se", "2e", 0.8163, 0.25, 0.8412], ["O", "2e", 0.1451, 0.25, 0.0339], ["O", "4f", 0.0944, 0.5665, 0.3112], ["F", "2e", 0.7015, 0.25, 0.2707]], "relaxed_in": "r²SCAN+rVV10", "starting_structure": "a calculated one, made by putting other elements into a structure from the Materials Project or the Crystallography Open Database and relaxing it with the learned potential PET-OMat"}, "values": {"net_doping_per_cm3": [1e+18, 1e+19, 1e+20, 1e+21], "seebeck_coefficient_microvolt_per_K": {"300 K": [630, 433, 244, 110], "600 K": [746, 548, 352, 173], "900 K": [795, 596, 399, 206]}, "seebeck_coefficient_with_scattering_by_density_of_states_microvolt_per_K": {"300 K": [559, 361, 173, 56], "600 K": [672, 474, 280, 124], "900 K": [743, 545, 349, 174]}, "seebeck_coefficient_by_axis_microvolt_per_K": {"best conducting": {"300 K": [633, 436, 248, 116], "600 K": [752, 554, 359, 178], "900 K": [800, 601, 404, 210]}, "second": {"300 K": [615, 417, 226, 80], "600 K": [715, 517, 321, 147], "900 K": [773, 574, 378, 192]}, "third": {"300 K": [628, 430, 239, 89], "600 K": [724, 526, 329, 144], "900 K": [767, 569, 371, 177]}}, "conductivity_over_relaxation_time_1e18_per_ohm_m_s": {"300 K": [0.023, 0.23, 2.2, 20], "600 K": [0.02, 0.2, 2.0, 19], "900 K": [0.018, 0.18, 1.8, 17]}, "conductivity_over_relaxation_time_by_axis_1e18_per_ohm_m_s": {"best conducting": {"300 K": [0.054, 0.54, 5.2, 48], "600 K": [0.049, 0.48, 4.8, 47], "900 K": [0.046, 0.46, 4.5, 44]}, "second": {"300 K": [0.01, 0.1, 0.95, 6.6], "600 K": [0.007, 0.07, 0.68, 5.6], "900 K": [0.0056, 0.056, 0.56, 5.0]}, "third": {"300 K": [0.0057, 0.057, 0.55, 4.4], "600 K": [0.0045, 0.044, 0.44, 3.7], "900 K": [0.0036, 0.036, 0.36, 3.2]}}, "fermi_level_below_the_valence_band_top_eV": {"300 K": [-0.12, -0.06, 0.0, 0.1], "600 K": [-0.31, -0.19, -0.07, 0.07], "900 K": [-0.53, -0.35, -0.17, 0.04]}, "conductivity_mass_in_electron_masses": {"300 K": [1.2, 1.2, 1.3, 1.4], "600 K": [1.4, 1.4, 1.4, 1.5], "900 K": [1.5, 1.5, 1.5, 1.6]}, "seebeck_mass_in_electron_masses": {"300 K": [2.9, 2.9, 3.0, 4.1], "600 K": [3.5, 3.5, 3.6, 3.8], "900 K": [3.4, 3.4, 3.4, 3.4]}, "highest_power_factor_over_relaxation_time_1e10_W_per_m_K2_s": {"300 K": 24, "600 K": 56, "900 K": 75}, "doping_at_that_power_factor_per_cm3": {"300 K": 1e+21, "600 K": 1e+21, "900 K": 1e+21}, "seebeck_coefficient_at_that_power_factor_microvolt_per_K": {"300 K": 110, "600 K": 173, "900 K": 206}, "gap_of_these_bands_eV": 4.76}, "ground_state": {"method": "r²SCAN+rVV10", "program": "dft", "energy_above_hull_meV_per_atom": 45, "magnetic_order": "none"}, "notes_on_the_results": {"notes": ["The bands are r²SCAN's, corrected by a fit to HSE06's own levels at 40 k-points. Near the edges the fit misses a point that is left out of it by about 2 meV, on average.", "The bands have a gap of 4.76 eV, against a gap of 3.96 eV in r²SCAN with spin–orbit coupling.", "Within 0.3 eV of their top, the valence bands have maxima at a point near k = (0.5, 0.42, −0.03) (2 valleys). Here k is in the reciprocal axes of the conventional cell. Valleys with a barrier of under 15 meV between them count as one.", "The highest power factor is sought among the dopings of 10¹⁷ to 10²¹ per cm³ that give the coefficient the carriers' own sign, and leave the Fermi level within 0.5 eV of the gap. At 300, 600 and 900 K it is still rising at one of those limits."]}, "run_times": {"this_property": ["r²SCAN single point, 2 runs (12 atoms): 8 s (48 k-points) and 15 s (216 k-points) on 4 vCPUs (AMD EPYC).", "r²SCAN single point with band energies (12 atoms, 48 k-points, bands at 125 k-points): 10 s on 16 vCPUs (AMD EPYC).", "r²SCAN single point with band energies, 2 runs (12 atoms, 48 k-points): 8 s (bands at 15 k-points) and 11 s (bands at 48 k-points) on 4 vCPUs (AMD EPYC).", "r²SCAN+SOC single point with band energies, 11 runs (12 atoms, 48 k-points): from 10 s (bands at 9 k-points) to 34 s (bands at 85 k-points) on 16 vCPUs (Intel Xeon), summing to 4.5 min.", "Gaussian-process model of a hybrid's correction to the bands, 3 runs: 2 to 3 s each on 4 vCPUs (AMD EPYC), summing to 7 s.", "HSE06+SOC single point with band energies, 2 runs (12 atoms, 20 k-points, light settings): 87 s (bands at 13 k-points) and 2.3 min (bands at 18 k-points) on 16 vCPUs (Intel Xeon).", "BoltzTraP2, band interpolation and Boltzmann transport (12 atoms, 8 bands, 683 irreducible k-points): 37 s on 4 vCPUs (AMD EPYC).", "BoltzTraP2, band interpolation and search for valleys (12 atoms, 8 bands, 683 irreducible k-points): 28 s on 4 vCPUs (AMD EPYC).", "Together these used 2.4 vCPU-hours."]}}